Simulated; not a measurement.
{"formula": "NaAg5Br6", "space_group": "C2/m", "property": "effective masses", "method": {"name": "r²SCAN+rVV10 without spin–orbit coupling or phonons, as the bare bands' conductivity masses, averaged over each edge's carriers at 300 K", "program": "The DFT code and BoltzTraP2 26.3.1", "known_error": "In our tests against HSE06 with spin–orbit coupling, r²SCAN's mean masses were 8% off for the electrons of 12 semiconductors and 13% off for the holes of nine, which were mostly too light."}, "notes": ["A carrier's mass is the harmonic mean over directions.", "The distance to the next band is the least at one k-point, among the states within 0.1 eV of the edge.", "Coordinates of k are in the reciprocal axes of the conventional cell.", "The remaining notes are on the crystal's structure and ground state.", "r²SCAN+rVV10 puts Cu's and Ag's filled d levels too high, so such a compound's gap is typically 1 to 2 eV too narrow, and can close."], "values": {"electron_mass_mₑ": 0.24, "electron_density_of_states_mass_mₑ": 0.24, "effective_density_of_conduction_states_at_300_K_per_cm3": 2.9e+18, "conduction_bottom_at": "Γ", "distance_to_the_next_conduction_band_eV": 2.49, "hole_mass_mₑ": 1.1, "hole_masses_by_direction_mₑ": {"at 5° from c": 0.83, "at 5° from the normal to the bc plane": 1.0, "along b": 1.5}, "hole_density_of_states_mass_mₑ": 2.8, "effective_density_of_valence_states_at_300_K_per_cm3": 1.2e+20, "valence_top_at": "near k = (0.44, 0, −0.64)", "distance_to_the_next_valence_band_eV": 0.0}, "structure": {"cell": {"a": 7.052, "b": 12.216, "c": 7.055, "beta": 109.41}, "sites": [["Na", "2a", 0, 0, 0], ["Ag", "2d", 0, 0.5, 0.5], ["Ag", "4g", 0, 0.3324, 0], ["Ag", "4h", 0, 0.1644, 0.5], ["Br", "4i", 0.2538, 0, 0.7477], ["Br", "8j", 0.2463, 0.3311, 0.7478]], "relaxed_in": "r²SCAN+rVV10", "starting_structure": "a calculated one from the Alexandria database"}, "ground_state": {"method": "r²SCAN+rVV10", "program": "dft", "energy_above_hull_meV_per_atom": 6, "magnetic_order": "none"}, "run_times": {"this_property": ["r²SCAN+rVV10 single point with band energies, 6 runs (12 atoms, 36 k-points): from 7 s (bands at 283 k-points) to 18 s (bands at 320 k-points) on 16 vCPUs, summing to 80 s.", "r²SCAN+rVV10 single point with band energies (12 atoms, 36 k-points, bands at 1 k-point): 8 s on 4 vCPUs (Intel Xeon).", "BoltzTraP2, band interpolation and Boltzmann transport (12 atoms, 5 bands, 707 irreducible k-points): 22 s on 4 vCPUs (AMD EPYC).", "Together these used 23 vCPU-minutes."]}}